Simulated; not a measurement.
{"formula": "CoRuAlSi", "space_group": "Pmmm", "property": "magnetic moments under pressure", "method": {"name": "r²SCAN, from cells of slightly less and more volume with the shape and atoms relaxed, at 0 K", "program": "dft", "known_error": "In our tests of r²SCAN on three strongly magnetic metals, the net moment's fall with pressure was within 12% of the measured one in two of them, but three times too small in YFe₂, and in 29 crystals whose d ln m/d ln V was 1 or more, another meta-GGA found no magnetic order in half, and typically differed by a factor of two in the rest."}, "notes": ["The remaining notes are on the crystal's structure and ground state.", "r²SCAN puts the magnetic metals Cr, Fe and Co too low in energy beside many of their compounds, so one that has been made can seem unstable, most of all where that element is among its competing phases.", "r²SCAN can give a metal moments that are too large, or that the real one lacks, and can choose the wrong order."], "caution": "The crystal's structure or ground state is in some doubt; see the notes after the results.", "values": {"log_moment_slope_with_log_volume": 4.95, "hydrostatic_bulk_modulus_GPa": 235}, "structure": {"cell": {"a": 2.912, "b": 4.014, "c": 4.034}, "sites": [["Co", "1a", 0, 0, 0], ["Ru", "1g", 0, 0.5, 0.5], ["Al", "1f", 0.5, 0.5, 0], ["Si", "1d", 0.5, 0, 0.5]], "relaxed_in": "r²SCAN", "starting_structure": "a calculated one from the Alexandria database"}, "ground_state": {"method": "r²SCAN", "program": "dft", "energy_above_hull_meV_per_atom": 35, "magnetic_order": "antiferromagnetic", "kind_of_order_is_decided_in_this_method": false}, "notes_on_the_results": {"notes": ["With 2% less and more volume (steps of 0.02 in ln V), and the shape and atoms relaxed, in the same magnetic order, the pressure changes by +4.93 and −4.47 GPa, which is a bulk modulus of 235 GPa. Each 1% of volume changes a by 0.32%, b by 0.32% and c by 0.36%.", "The integral of the spin density's size, which is 0.17 μB per atom, changes by −9.15% when squeezed and by +10.64% when stretched, so d ln m/d ln V is 4.95.", "The remaining notes are on the crystal's structure and ground state.", "The magnetic order is undecided, since the lowest states are too close to rank with confidence."]}, "run_times": {"this_property": ["r²SCAN relaxation in a fixed cell, 8 runs (8 atoms, 864 k-points, spin-polarised, 1 step): 14 to 41 s each on 16 vCPUs, summing to 2.5 min."]}}